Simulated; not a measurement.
{"formula": "Nb2Se3S", "space_group": "P-6m2", "property": "a calculation that gave no result", "of": {"calculation": "magnetocrystalline anisotropy", "settings": {"functional": "r2SCAN", "self-consistent": false}}, "method": {"name": "magnetocrystalline anisotropy, for the crystal as relaxed in r²SCAN+rVV10", "program": "dft"}, "notes": ["The remaining notes are on the crystal's structure and ground state.", "r²SCAN+rVV10 can give a metal moments that are too large, or that the real one lacks, and can choose the wrong order."], "caution": "The crystal's structure or ground state is in some doubt; see the notes after the results.", "structure": {"cell": {"a": 3.438, "c": 25.653}, "sites": [["Nb", "1a", 0, 0, 0], ["Nb", "1b", 0, 0, 0.5], ["Nb", "2h", "1/3", "2/3", 0.2456], ["Se", "2g", 0, 0, 0.1802], ["Se", "2g", 0, 0, 0.3111], ["Se", "2h", "1/3", "2/3", 0.4345], ["S", "2h", "1/3", "2/3", 0.0597]], "relaxed_in": "r²SCAN+rVV10", "starting_structure": "a calculated one from the Alexandria database"}, "ground_state": {"method": "r²SCAN+rVV10", "program": "dft", "energy_above_hull_meV_per_atom": 14, "magnetic_order": "ferromagnetic", "kind_of_order_is_decided_in_this_method": false}, "notes_on_the_results": {"notes": ["The anisotropy is not settled, since the spins' response to spin–orbit coupling could not be solved.", "The remaining notes are on the crystal's structure and ground state.", "The crystal's relaxation began in space group P3m1 with 12 atoms in the primitive cell, and ended within 0.03 Å of the higher symmetry of space group P-6m2.", "Another structure of this formula, one from OQMD in space group P3m1, lies 7 meV per atom below the crystal.", "The magnetic order is undecided, since the lowest states are too close to rank with confidence."]}, "run_times": {"this_calculation": ["r²SCAN single point with force-theorem magnetic anisotropy, stopped by an error (12 atoms, 225 k-points, spin-polarised): 82 s on 16 vCPUs (AMD EPYC)."]}}